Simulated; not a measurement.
{"formula": "NaInGeS4", "space_group": "Cmcm", "property": "orbital make-up of the electronic states", "method": {"name": "r²SCAN+rVV10, with Löwdin's projections of the states", "program": "our DFT code", "known_error": "In our tests on 61 crystals, our DFT code and VASP agreed within 0.05 eV on a centre and 1 point on a share nine times in ten, but another choice of orbitals often changes a share by 10 to 60% of itself, and typically moves a centre by 0.1 eV, or by 0.3 for an early metal's d and 0.7 for a metal's p."}, "notes": ["Our DFT code projects the states on free atoms' orbitals, made orthogonal by Löwdin's method, and our own script averages over energy, so counts and shares are approximate.", "A shell's centre is the mean energy of the middle 80% of its filled states, over all its element's atoms, and its marks are the means around their 10% and 90% points. Its count includes its share of the bonds, so a formally empty shell has one too.", "Energies are from the valence-band top, and states are counted down to −17 eV. A shell may have gaps between its marks, so its centre is a mean and needn't be a level. Weight in a distant band can pull a mark far out, and the centre too.", "The shares of the highest filled and the lowest empty state are means over any states that are degenerate with them. Those within 0.3 eV can differ, since a flatter band nearby can outweigh that state.", "The rest of the states lies in shells that aren't named, such as most elements' outer s, or in no orbital, as between the atoms. Most metals' empty p shells aren't projected on, so their neighbours' counts and shares take in part of that weight.", "These states are calculated without spin–orbit coupling, which would split In 5p.", "The remaining notes are on the crystal's structure and ground state.", "The gap in r²SCAN+rVV10 is typically 20 to 30% too narrow, by our tests."], "structure": {"cell": {"a": 7.63, "b": 11.706, "c": 7.464}, "sites": [["Na", "4a", 0, 0, 0], ["In", "4c", 0, 0.3625, 0.25], ["Ge", "4c", 0, 0.6402, 0.25], ["S", "8f", 0, 0.241, 0.5195], ["S", "8g", 0.2241, 0.5178, 0.25]], "relaxed_in": "r²SCAN+rVV10", "starting_structure": "a calculated one from the Alexandria database"}, "values": {"filled_shells": {"In 5s": {"electrons_per_atom": 0.9, "centre_eV": -6.19, "lower_mark_eV": -13.0, "upper_mark_eV": -3.8}, "In 5p": {"electrons_per_atom": 1.5, "centre_eV": null, "lower_mark_eV": null, "upper_mark_eV": -1.8}, "Ge 4s": {"electrons_per_atom": 1.2, "centre_eV": -9.87, "lower_mark_eV": -14.3, "upper_mark_eV": -7.0}, "Ge 4p": {"electrons_per_atom": 2.1, "centre_eV": null, "lower_mark_eV": null, "upper_mark_eV": -3.0}, "S 3p": {"electrons_per_atom": 4.7, "centre_eV": -2.21, "lower_mark_eV": -5.1, "upper_mark_eV": -0.5}}, "shares_within_0.3_eV_of_the_valence_band_top_percent": {"S 3p": 99, "the rest": 1}, "shares_within_0.3_eV_of_the_conduction_band_bottom_percent": {"In 5s": 26, "S 3p": 23, "Ge 4s": 12, "In 5p": 6, "Ge 4p": 4, "the rest": 29}, "shares_of_the_highest_filled_state_percent": {"S 3p": 99, "the rest": 1}, "shares_of_the_lowest_empty_state_percent": {"In 5s": 26, "S 3p": 19, "Ge 4s": 11, "In 5p": 5, "Ge 4p": 3, "the rest": 35}}, "ground_state": {"method": "r²SCAN+rVV10", "program": "our DFT code", "energy_above_hull_meV_per_atom": 34, "magnetic_order": "none"}, "notes_on_the_results": {"notes": ["Part of In 5p lies far down, among the s bands, which pull its lower mark down to −13.2 eV, and can pull its centre too, which comes out at −5.57 eV, so neither is given as a value.", "Part of Ge 4p lies far down, among the s bands, which pull its lower mark down to −12.4 eV, and can pull its centre too, which comes out at −6.22 eV, so neither is given as a value."]}, "run_times": {"this_property": ["Our DFT code, r²SCAN+rVV10 single point with density of states (14 atoms, 4×4×4 k-mesh, 648-point k-mesh for the density of states): 45 s on 16 vCPUs (Intel Xeon)."]}}